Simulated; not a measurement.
{"formula": "Zr2NiGa8", "space_group": "P4/mmm", "property": "orbital make-up of the electronic states", "method": {"name": "r²SCAN, with Löwdin's projections of the states", "program": "our DFT code", "known_error": "In our tests on 61 crystals, our DFT code and VASP agreed within 0.05 eV on a centre and 1 point on a share nine times in ten, but another choice of orbitals often changes a share by 10 to 60% of itself, and typically moves a centre by 0.1 eV, or by 0.3 for an early metal's d and 0.7 for a metal's p."}, "notes": ["Our DFT code projects the states on free atoms' orbitals, made orthogonal by Löwdin's method, and our own script averages over energy, so counts and shares are approximate.", "A shell's centre is the mean energy of the middle 80% of its filled states, over all its element's atoms, and its marks are the means around their 10% and 90% points. Its count includes its share of the bonds, so a formally empty shell has one too.", "Energies are from the Fermi level, and states are counted down to −12 eV, or −17 for Zr 4d, Ga 4s and Ga 4p. A shell may have gaps between its marks, so its centre is a mean and needn't be a level. Weight in a distant band can pull a mark far out, and the centre too.", "Densities of states are of both spins, and are converged to about 5%, except beside narrow peaks and in dips. Those at the Fermi level are averaged over about 0.1 eV, so beside a steep edge they take in its tail.", "The rest of the states lies in shells that aren't named, such as most elements' outer s, or in no orbital, as between the atoms. Most metals' empty p shells aren't projected on, so their neighbours' counts and shares take in part of that weight."], "structure": {"cell": {"a": 4.113, "c": 10.683}, "sites": [["Zr", "2g", 0, 0, 0.315], ["Ni", "1a", 0, 0, 0], ["Ga", "2e", 0, 0.5, 0.5], ["Ga", "2h", 0.5, 0.5, 0.3045], ["Ga", "4i", 0, 0.5, 0.1218]], "relaxed_in": "r²SCAN", "starting_structure": "a calculated one from the Alexandria database"}, "values": {"filled_shells": {"Zr 4d": {"electrons_per_atom": 3.3, "centre_eV": -3.03, "lower_mark_eV": -7.0, "upper_mark_eV": -0.7}, "Ni 3d": {"electrons_per_atom": 8.9, "centre_eV": -2.91, "lower_mark_eV": -4.2, "upper_mark_eV": -1.7}, "Ga 4s": {"electrons_per_atom": 1.1, "centre_eV": -7.08, "lower_mark_eV": -10.5, "upper_mark_eV": -2.7}, "Ga 4p": {"electrons_per_atom": 2.1, "centre_eV": -4.33, "lower_mark_eV": -9.1, "upper_mark_eV": -1.2}}, "states_at_the_fermi_level_per_eV_per_atom": 0.3, "mean_states_per_eV_per_atom_in_ranges_from_the_fermi_level": {"−1.5 to 0 eV": 0.28, "−0.3 to 0 eV": 0.28, "0 to 0.3 eV": 0.39, "0 to 1.5 eV": 0.47}, "shares_at_the_fermi_level_percent": {"Ga 4p": 41, "Zr 4d": 28, "Ga 4s": 16, "Ni 3d": 10, "the rest": 5}, "states_at_the_fermi_level_per_eV_per_atom_of_its_element": {"Zr 4d": 0.46, "Ni 3d": 0.33, "Ga 4s": 0.067, "Ga 4p": 0.17}}, "ground_state": {"method": "r²SCAN", "program": "our DFT code", "energy_above_hull_meV_per_atom": 34, "magnetic_order": "none"}, "notes_on_the_results": {"notes": ["Within 1.5 eV of the Fermi level the density of states, per eV and atom and averaged over about 0.1 eV, is highest (0.68) at the upper end of that range. Within 1.5 eV of the Fermi level it is lowest (0.25) at −1.25 eV."]}, "run_times": {"this_property": ["Our DFT code, r²SCAN single point with density of states (11 atoms, 324 k-points, 1,536-point k-mesh for the density of states): 20 s on 16 vCPUs (AMD EPYC)."]}}